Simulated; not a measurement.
{"material": "amorphous C₃₅B₃₀N₂₄Si₁₁ at 2.765 g/cm³", "nominal_atomic_percent": {"B": 30.0, "C": 35.0, "N": 24.0, "Si": 11.0}, "how_its_cells_were_made": "Learned potentials (NEPs) cooled 6 melts of about 100 atoms (starting temperature 4200 to 5000 K) at 9.1 to 39 K/ps, at the stated density. Of several coolings of each, the amorphous one of lowest energy was annealed by the learned potential PET-MAD. The amorphous ones were 5 from NEP89. VASP, in r²SCAN+rVV10 without spin, then relaxed each glass's atoms at 0 K. Springs hindered gas molecules from forming while it was hot. The density is an input. So fast a quench leaves far more dangling bonds than a real film has, and the composition may really crystallise or unmix.", "remarks": ["Some of these results are doubtful; see the notes after them."], "cell": "Number 1 of 5. One cell's values scatter about the glass's.", "atoms_in_the_cell": {"B": 30, "C": 35, "N": 24, "Si": 11}, "structure": {"method": "A learned potential's quench, last relaxed in r²SCAN+rVV10 by our DFT code.", "cubic_cell_side_angstrom": 9.415, "positions_angstrom": {"B": [[4.11, 5.67, 0.5], [0.41, 2.91, 1.57], [6.31, 7.85, 8.4], [5.59, 6.55, 4.03], [0.56, 0.03, 5.88], [7.25, 7.66, 4.17], [0.45, 4.73, 4.32], [6.02, 6.91, 1.05], [8.9, 2.54, 8.51], [7.6, 3.23, 6.82], [0.35, 5.37, 1.46], [3.0, 3.37, 0.69], [8.22, 8.84, 1.89], [1.58, 7.01, 9.05], [8.26, 7.63, 6.75], [7.69, 0.8, 1.05], [2.27, 8.64, 7.17], [3.73, 4.86, 3.63], [2.38, 6.19, 5.58], [1.82, 0.01, 0.02], [5.39, 3.83, 3.78], [3.89, 8.57, 4.03], [1.22, 0.88, 2.4], [2.66, 1.28, 5.53], [5.8, 7.9, 5.97], [5.03, 9.38, 0.31], [4.47, 6.53, 7.56], [2.85, 3.24, 4.28], [2.98, 3.78, 7.53], [6.68, 1.26, 8.22]], "C": [[5.93, 3.9, 5.2], [3.9, 3.31, 3.22], [0.65, 5.48, 3.06], [4.99, 7.74, 4.71], [7.48, 4.05, 5.47], [7.65, 5.53, 5.5], [4.01, 2.73, 1.82], [1.49, 9.01, 3.19], [8.43, 6.07, 6.45], [1.44, 4.93, 5.5], [7.18, 6.13, 4.21], [2.32, 8.55, 4.36], [2.78, 4.97, 0.59], [2.08, 9.27, 5.73], [6.86, 1.86, 6.84], [0.96, 2.76, 8.62], [1.91, 1.07, 1.07], [5.15, 4.22, 6.4], [3.75, 4.28, 6.32], [0.97, 7.9, 2.6], [1.6, 2.53, 0.56], [2.01, 7.12, 4.46], [0.87, 4.44, 6.75], [4.63, 5.96, 2.96], [8.29, 3.99, 7.97], [9.12, 4.98, 7.21], [1.24, 6.74, 3.39], [2.98, 4.61, 5.1], [7.42, 6.17, 1.02], [1.53, 3.55, 7.63], [8.1, 1.23, 9.02], [1.63, 5.7, 0.51], [9.41, 7.91, 1.48], [8.74, 6.54, 1.24], [3.03, 6.42, 6.98]], "N": [[7.67, 7.82, 8.17], [3.97, 1.52, 6.16], [5.37, 0.77, 8.56], [8.85, 4.04, 1.47], [6.33, 1.12, 4.48], [6.39, 3.83, 2.75], [4.92, 5.71, 8.72], [3.79, 3.05, 8.57], [0.29, 1.95, 2.62], [2.2, 7.27, 7.79], [5.73, 8.13, 0.32], [9.1, 0.88, 5.14], [6.53, 1.3, 1.71], [8.62, 3.69, 4.38], [5.4, 7.58, 7.29], [4.83, 6.2, 1.67], [2.55, 0.22, 8.22], [6.29, 3.51, 0.06], [7.37, 8.56, 3.01], [4.37, 0.0, 2.99], [1.93, 2.23, 4.72], [7.25, 8.25, 5.67], [9.38, 8.7, 6.93], [0.77, 8.26, 0.13]], "Si": [[8.84, 9.01, 8.49], [5.5, 2.09, 5.6], [0.23, 2.22, 4.28], [7.68, 4.48, 0.21], [6.09, 0.31, 3.05], [7.49, 0.61, 5.61], [3.88, 1.36, 7.89], [7.87, 4.74, 2.97], [5.25, 4.07, 8.26], [5.8, 2.84, 1.52], [3.73, 0.87, 1.62]]}}, "density": {"method": "It's an input.", "g_per_cm3": 2.77}, "pressure": {"method": "The static pressure at that density, in r²SCAN+rVV10 by our DFT code.", "known_error": "It was within 1.5 GPa of VASP's in 19 films. It depends on the quench, and isn't a prediction of a deposited film's stress.", "gpa": 7.3}, "thermal_conductivity": {"method": "Calculated by the harmonic theory of Allen and Feldman, in r²SCAN+rVV10 without spin, by our plane-wave PAW DFT code. That relaxed the cell's atoms again at its volume, to 0.003 eV/Å, and found its force constants by perturbation theory, at 500 eV and the k-point (¼, ¼, ¼). They were interpolated to 4×4×4 wavevectors. The long-ranged forces of the Born charges are left out in this cell, where the filled and empty levels at that k-point, which may be a defect's, lie within 0.5 eV, and the levels there are smeared by 0.05 eV. A mode's diffusivity sums its couplings to the others by the heat flux, and we gave that sum's delta function a Gaussian's standard deviation of 2.3 meV, which is four spacings of the lower half of the modes. The modes have Bose–Einstein statistics, and the structure is frozen at every temperature. Anharmonicity, the long free paths of sound waves, any electrons' heat and a film's interfaces are left out.", "known_error": "It failed its check, and can read far too low. For 17 films of silicon nitride, silicon and carbon at room temperature, it gave a median 0.7 of the measured value, and 0.4 to 1.0 for eight in ten. It told them apart no better than one constant does. Hydrogenated silicon came out at a third of the measured value, and a bulk diamond-like carbon at under a tenth. Three carbon films read 0.8 to 1.5 at room temperature, and 0.4 to 0.9 at 100 K.", "cautions": ["Some of these results are doubtful; see the notes after them."], "at_300_k_w_per_m_k": 1.59, "along_x_y_and_z_at_300_k_w_per_m_k": [1.59, 1.51, 1.68], "by_temperature_w_per_m_k": {"100 K": 0.464, "150 K": 0.815, "200 K": 1.13, "250 K": 1.39, "300 K": 1.59, "400 K": 1.88, "500 K": 2.06, "600 K": 2.18}, "notes_on_the_results": {"cautions": ["In this cell, halving or doubling the Gaussian changes the value at 100 K by 25%."]}}, "notes_on_the_results": {"remarks": ["1 of the 6 melts ended with crystallites or stacked layers, and is left out."]}, "run_times": ["r²SCAN+rVV10 relaxation, perturbation theory and Allen–Feldman sums in our DFT code (100 atoms): 362 s on 16 vCPUs (AMD EPYC)."]}